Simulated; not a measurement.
{"step": "NH3* → NH2* + H*", "covered_by": "Cl*, 8 in the cell, or 7.2 a nm²", "face": "Mo(321)", "about": "Part of a network of reactions for the thermal atomic layer deposition of Mo on itself. The slab was cut from the crystal at rev-vdW-DF2's lattice (a = 3.149 Å), and is 8.2 Å thick, with its lowest 45% of atoms held. It has narrow (110) terraces, between close-packed steps. In rev-vdW-DF2's tests of this slab with Cl, CO and an adatom, a finer k-mesh than the energies' moved an energy of adsorption by up to 0.02 eV (0.9%), a wider cell (where the site was the same) by 0.010 eV (0.5%), and more held layers by 0.007 eV (0.4%), where the percentages are of those energies' mean size.", "method": "Plane-wave PAW DFT in our DFT code. rev-vdW-DF2 made the structures and vibrations, from starts that learned potentials proposed, and r²SCAN+rVV10, optB88-vdW and RPBE are single points on those structures. optB88-vdW is close kin to rev-vdW-DF2, so their agreement shows little. RPBE has no dispersion, so it binds large fragments too weakly, to the slab and to each other. A star marks what is adsorbed. Energies are electronic, with no zero-point energy unless they say so. PET-MAD ran with D3 dispersion. The slab is Mo66, with its lowest 30 atoms held, in a cell of 1.11 nm² by 25 Å, with a dipole correction. Its k-mesh is 2×2 shifted for structures and 3×3 for energies, which are extrapolated from a Gaussian smearing of 0.2 eV. Each energy had a search for lower electronic states. rev-vdW-DF2's also tested for a magnet, and the other methods have spin only where it found one. In a bond or a structure the slab's atoms are marked (s) and the layer's (l), and z is from the slab's highest atom under the layer alone. Atoms count as bonded within 1.22 times the sum of their covalent radii plus 0.1 Å, and hollows of different stacking aren't told apart. Wavenumbers are with the slab held still, so by the reduced mass the stretch of a bond to one of its atoms is too low, by up to about half where that atom is much the lighter. The layer is held still too, so the stretch of a heavy atom's bond to one of its light atoms can be several times too low. The layer's copies are spectators, and whatever the equation names is added to them. Every structure has that same count, which stay whole on the slab but are arranged anew, and its energy is taken against the layer alone, as its own search arranged it, which needn't be the lowest way. What is added can squeeze the spectators into the rest of a small cell, which can cost more than on a wide face at this coverage. Only a metal atom that is added, bare or in a complex, may bond to spectators, and not if one of its ligands is their like. Any other bond to one counts as another species, and so as another step. Whether such a layer would form, or last at a process's temperature, isn't tested here. Each reactant and product is at its lowest found, in a cell of its own with the whole layer.", "the_layer_alone_in_rev-vdW-DF2": {"copies_by_their_bonds": {"Cl to 2 Mo": 5, "Cl to 3 Mo": 3}}, "search": "The learned potential PET-MAD began 18 scans and 40 guesses with the bonds half made, tried tops in 112 further arrangements of the spectators, and refined the lowest. DFT tried 3 of its lowest paths, and a lower one may exist. Moves between sites, of the spectators too, are taken to be faster than the step.", "known_errors": ["Against 15 barriers of small molecules on Ru, Rh, Ir and NiAl, derived from measurements (three are those of functionals that match molecular beams, one of them RPBE), the mean absolute error was 0.41 eV (46% of the mean size) in rev-vdW-DF2, 0.50 (55%) in r²SCAN+rVV10, 0.35 (39%) in optB88-vdW and 0.16 (18%) in RPBE. On average rev-vdW-DF2 put the 7 from the gas 0.56 eV (77%) too low, the 5 splittings on the surface 0.29 eV (31%) too low and the 3 recombinations 0.28 eV (22%) too high. In rev-vdW-DF2, 29 differences between them of over 0.2 eV (0.87 on average) were 58% off, and 86% had the right sign. So rev-vdW-DF2 missed our pass mark (0.2 eV and 25%, with differences under 50% off and 85% right in sign). RPBE met it. Trends between faces are barely tested. No measured case had a halogen, a precursor or a large ligand, or was on Mo or a silicide.", "That check is of clean faces. Among spectators only two values were checked, water's binding among O on Ru and CO's barrier to burning among O on Rh (with 0.44 of a layer, against the measured 0.5), and the mean absolute error was 0.18 eV (20% of the mean size) in rev-vdW-DF2, 0.33 (37%) in r²SCAN+rVV10, 0.18 (21%) in optB88-vdW and 0.27 (30%) in RPBE. These are too few for a pass.", "A lower arrangement may exist. A fragment that is no step's reactant has seldom had such a start.", "Of 161 random states and tops on covered faces, a search twice as long from another seed found one lower by over 0.1 eV for 29 (18%), by 1.12 eV at most, and only a higher one for 25. It found one for 1 of the 2 that had none.", "In 14 random cases with no spin in the narrower cells, VASP's r²SCAN+rVV10 gave the saddles' heights over their two ends within 0.008 eV of this program's on average (1.0% of their mean size), and 0.04 eV at worst."], "outcome": "The top is a saddle that was converged on DFT's forces, with a negative curvature along its mode. DFT relaxations from its two sides gave the structures before and after it. Those could stop at 0.05 eV/Å, so either may be a shelf and no true minimum.", "top_above_the_reactants_eV": {"covered": {"rev-vdW-DF2": 1.0, "r²SCAN+rVV10": 1.03, "optB88-vdW": 1.09, "RPBE": 1.2, "range": "0.20 eV, 19% of their mean size (0.09 eV without RPBE)"}, "clean": {"rev-vdW-DF2": 0.65, "r²SCAN+rVV10": 0.62, "optB88-vdW": 0.68, "RPBE": 0.74}}, "top_above_the_free_molecule_eV": {"covered": {"rev-vdW-DF2": -0.17, "r²SCAN+rVV10": -0.27, "optB88-vdW": -0.11, "RPBE": 0.58, "range": "0.85 eV, 301% of their mean size (0.16 eV without RPBE)", "signs": "differ, but only by RPBE's"}, "clean": {"rev-vdW-DF2": -0.54, "r²SCAN+rVV10": -0.67, "optB88-vdW": -0.51, "RPBE": -0.02}}, "top_above_the_products_eV": {"covered": {"rev-vdW-DF2": 1.72, "r²SCAN+rVV10": 1.86, "optB88-vdW": 1.7, "RPBE": 1.6, "range": "0.26 eV, 15% of their mean size (0.16 eV without RPBE)"}, "clean": {"rev-vdW-DF2": 1.95, "r²SCAN+rVV10": 2.09, "optB88-vdW": 1.99, "RPBE": 1.98}}, "reaction_energy_eV": {"covered": {"rev-vdW-DF2": -0.72, "r²SCAN+rVV10": -0.83, "optB88-vdW": -0.62, "RPBE": -0.39, "range": "0.44 eV, 69% of their mean size (0.21 eV without RPBE)", "signs": "agree"}, "clean": {"rev-vdW-DF2": -1.3, "r²SCAN+rVV10": -1.47, "optB88-vdW": -1.31, "RPBE": -1.24}}, "rise_of_the_top_from_the_clean_face_eV": {"rev-vdW-DF2": 0.37, "r²SCAN+rVV10": 0.4, "optB88-vdW": 0.4, "RPBE": 0.59, "range": "0.22 eV, 50% of their mean size (0.03 eV without RPBE)", "signs": "agree"}, "rates": {"about": "By transition-state theory, at kT/h over the highest in free energy of the top and the two sides, with no tunnelling, diffusion or count of equivalent paths. Where two fragments meet, a constant is per site, and is to be multiplied by both coverages. The adsorbate's atoms vibrate harmonically on a rigid slab, with imaginary modes and those under 50 cm⁻¹ raised to that, which understates the entropy of what is loosely bound. They leave out the layer's own vibrations and the entropy of its arrangements.", "°C": [200, 300, 400], "forward": {"rev-vdW-DF2_zero_point_change_to_the_top_eV": -0.19, "rev-vdW-DF2_prefactor_over_the_top_at_300_°C_per_s": "2.4e+12", "log10_rate_constant_per_s": {"rev-vdW-DF2": [3.7, 5.2, 6.3], "r²SCAN+rVV10": [3.4, 5.0, 6.1], "optB88-vdW": [2.8, 4.5, 5.7], "RPBE": [1.5, 3.4, 4.8], "range": [2.2, 1.8, 1.5], "range_without_RPBE": [0.9, 0.7, 0.6]}}, "backward": {"rev-vdW-DF2_zero_point_change_to_the_top_eV": -0.06, "rev-vdW-DF2_prefactor_over_the_top_at_300_°C_per_s": "1.5e+13", "log10_rate_constant_per_s": {"rev-vdW-DF2": [-4.6, -1.4, 0.8], "r²SCAN+rVV10": [-6.1, -2.6, -0.2], "optB88-vdW": [-4.5, -1.3, 0.9], "RPBE": [-3.3, -0.4, 1.7], "range": [2.8, 2.2, 1.9], "range_without_RPBE": [1.6, 1.3, 1.1]}}, "from_the_gas": {"about": "Of an ideal gas that is trapped at every collision, and then either leaves or takes this step, on 15 sites a nm². It assumes a free way to where the path begins, which may be a ready hole in the layer, so the real chance may be orders of magnitude lower.", "collisions_per_site_and_s_at_10_Pa": [20000.0, 18000.0, 16000.0], "log10_chance_per_collision_if_the_way_in_is_free": {"rev-vdW-DF2": [-0.9, -1.2, -1.5], "r²SCAN+rVV10": [-0.2, -0.5, -0.8], "optB88-vdW": [-1.4, -1.7, -1.9], "RPBE": [-8.7, -7.7, -7.0], "range": [8.5, 7.2, 6.2], "range_without_RPBE": [1.2, 1.2, 1.1]}}}, "in_rev-vdW-DF2": {"apart": {"NH3*": "N to 1 Mo", "H*": "H to 3 Mo", "NH2*": "N to 2 Mo"}, "along_the_path": {"before": {"eV_against_the_top_on_the_structures_mesh": -0.85, "parting_N1–H3_Å": 1.03, "bonded": "N to 1 Mo"}, "top": {"eV_against_the_top_on_the_structures_mesh": 0.0, "parting_N1–H3_Å": 1.37, "bonded": "N to 2 Mo; H to 1 Mo"}, "after": {"eV_against_the_top_on_the_structures_mesh": -1.67, "parting_N1–H3_Å": 3.86, "bonded": "N to 2 Mo; H to 3 Mo"}}, "at_the_top": {"bonds_to_the_slab_Å": {"N1–Mo(s)": [2.27, 2.28], "H3–Mo(s)": [1.91]}, "own_bonds_Å": {"N1–H2": 1.03, "N1–H4": 1.03}, "bader_charge_e": -0.26, "bader_charges_e": {"N1": -1.1, "H2": 0.38, "H3": 0.06, "H4": 0.4}, "work_function_eV": {"the_layer_alone": 5.08, "with_it": 4.73}, "wavenumbers_cm-1": "1333i 196 242 426 476 576 807 1018 1416 1554 3287 3381", "to_the_nearest_spectators_Å": ["H4–Cl(l) 2.72", "N1–Cl(l) 3.16", "N1–Cl(l) 3.18"], "structure_Å": "N1 0.00 0.00 1.63; H2 0.56 0.23 2.46; H3 0.14 -1.22 1.02; H4 -0.94 -0.27 1.95; Mo(s) -0.42 1.49 -0.06; Mo(s) 1.44 -0.38 -0.09; Cl(l) -3.34 -0.70 0.75; Cl(l) -0.77 3.06 1.77; Cl(l) 3.15 -0.41 1.68"}}, "doubts": ["The barrier to getting through the layer from the gas has no estimate here, and may be what limits this step."], "run_times": ["a search for a fragment's layers with the learned potential PET-MAD (84 atoms): 1,745 s on 16 vCPUs (AMD EPYC).", "anneals by molecular dynamics, and relaxations with a learned potential, and not DFT (74 atoms): 164 s on one shared H100.", "relaxations with a learned potential, and not DFT (74 atoms): 1 s on one shared H100.", "rev-vdW-DF2 relaxation of a slab in our DFT code, 5 runs (74 atoms): 88 to 108 s each on 16 vCPUs (AMD EPYC).", "rev-vdW-DF2 single point on a slab in our DFT code, with a search for lower electronic states, 3 runs (74 to 78 atoms): 23 to 435 s each on 16 vCPUs (AMD EPYC, Intel Xeon).", "a search for a fragment's poses with the learned potential PET-MAD (70 atoms): 137 s on 16 vCPUs (AMD EPYC).", "a search for a step's saddles with the learned potential PET-MAD, 2 runs (70 to 78 atoms): 889 to 1,187 s each on 16 vCPUs (AMD EPYC, Intel Xeon).", "a search for a fragment's poses among spectators with the learned potential PET-MAD (78 atoms): 200 s on 16 vCPUs (Intel Xeon).", "rev-vdW-DF2 search for a saddle and its ends in our DFT code, with the learned potential PET-MAD choosing the steps (78 atoms): 1,070 s on 16 vCPUs (AMD EPYC).", "r²SCAN+rVV10 single point on a slab in our DFT code, with a search for lower electronic states, 2 runs (74 to 78 atoms): 201 to 282 s each on 16 vCPUs (AMD EPYC, Intel Xeon).", "optB88-vdW single point on a slab in our DFT code, with a search for lower electronic states, 2 runs (74 to 78 atoms): 58 to 78 s each on 16 vCPUs (AMD EPYC).", "RPBE single point on a slab in our DFT code, with a search for lower electronic states, 2 runs (74 to 78 atoms): 40 to 65 s each on 16 vCPUs (AMD EPYC).", "rev-vdW-DF2 force constants of an adsorbate by finite differences in our DFT code (78 atoms): 488 s on 16 vCPUs (Intel Xeon)."]}